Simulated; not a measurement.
{"step": "NH* → H* + N*", "face": "Ru(10-15)", "about": "Part of a network of reactions for the thermal atomic layer deposition of Ru on itself. The slab was cut from the crystal at rev-vdW-DF2's lattice (a = 2.711, c = 4.276 Å), and is 7.2 Å thick, with its lowest 50% of atoms held. It has narrow (0001) terraces, between steps of both close-packed sorts. In rev-vdW-DF2's tests of this slab with Cl, CO and an adatom, a finer k-mesh than the energies' moved an energy of adsorption by up to 0.01 eV (0.6%), a wider cell (where the site was the same) by 0.01 eV (0.6%), and more held layers by 0.13 eV (7.0%), where the percentages are of those energies' mean size.", "method": "Plane-wave PAW DFT in our DFT code. rev-vdW-DF2 made the structures and vibrations, from starts that learned potentials proposed, and r²SCAN+rVV10, optB88-vdW and RPBE are single points on those structures. optB88-vdW is close kin to rev-vdW-DF2, so their agreement shows little, and RPBE has no dispersion, so it binds large fragments too weakly. A star marks what is adsorbed. Each fragment is alone in its cell on a clean face, where a film that grows is crowded and rough. Energies are electronic, with no zero-point energy unless they say so. The slab is Ru80, with its lowest 40 atoms held, in a cell of 1.35 nm² by 22.5 Å, with a dipole correction. Its k-mesh is 2×2 shifted for structures and 3×3 for energies, which are extrapolated from a Gaussian smearing of 0.2 eV. Each energy had a search for lower electronic states. rev-vdW-DF2's also tested for a magnet, and the other methods have spin only where it found one. Wavenumbers are with the slab held still, so by the reduced mass the stretch of a bond to one of its atoms is too low, by up to about half where that atom is much the lighter. Reactants and products are each at their lowest found, and apart, from runs that aren't among those timed here. Atoms count as bonded within 1.22 times the sum of their covalent radii plus 0.1 Å, and hollows of different stacking aren't told apart.", "search": "The learned potential PET-MAD began 18 scans and 40 guesses with the bonds half made, and refined the lowest, which it also tried at 24 other places. Another learned potential climbed from 32 copies of the lowest tops. DFT tried 3 of the lowest paths, and a lower one may exist. Moves between sites and conformers are taken to be faster than the step. One calculator jumped between all these structures, which is the likely cause of any warning on its trajectory's energy.", "known_errors": ["Against 15 barriers of small molecules on Ru, Rh, Ir and NiAl, derived from measurements (three are those of functionals that match molecular beams, one of them RPBE), the mean absolute error was 0.41 eV (46% of the mean size) in rev-vdW-DF2, 0.50 (55%) in r²SCAN+rVV10, 0.35 (39%) in optB88-vdW and 0.16 (18%) in RPBE. On average rev-vdW-DF2 put the 7 from the gas 0.56 eV (77%) too low, the 5 splittings on the surface 0.29 eV (31%) too low and the 3 recombinations 0.28 eV (22%) too high. In rev-vdW-DF2, 29 differences between them of over 0.2 eV (0.87 on average) were 58% off, and 86% had the right sign. So rev-vdW-DF2 missed our pass mark (0.2 eV and 25%, with differences under 50% off and 85% right in sign). RPBE met it. Trends between faces are barely tested. No measured case had a halogen, a precursor or a large ligand, or was on Mo or a silicide.", "A random 162 steps were searched again on PET-MAD alone, about three times as hard and from another seed. In rev-vdW-DF2 its top was over 0.1 eV lower (about 14% of a typical barrier) in 24, and that much higher in 11. Only 10 of the lower ones were converged saddles that lead to the products, and those were at most 0.5 eV lower.", "As a test of the program alone, VASP made r²SCAN+rVV10 single points on the same structures for 1099 steps of smaller fragments without spin. Its barriers differed from our DFT code's by a mean 0.004 eV (0.6% of their mean size), and by at most 0.03."], "outcome": "The top is a saddle that was converged on DFT's forces, with a negative curvature along its mode. DFT relaxations from its two sides gave the structures before and after it. Those could stop at 0.05 eV/Å, so either may be a shelf and no true minimum.", "top_above_the_reactants_eV": {"rev-vdW-DF2": 1.06, "r²SCAN+rVV10": 1.07, "optB88-vdW": 1.06, "RPBE": 1.09, "range": "0.03 eV, 3% of their mean size (0.01 eV without RPBE)"}, "reaction_energy_eV": {"rev-vdW-DF2": -0.24, "r²SCAN+rVV10": -0.35, "optB88-vdW": -0.27, "RPBE": -0.24, "range": "0.11 eV, 40% of their mean size (0.11 eV without RPBE)", "signs": "agree"}, "rates": {"about": "By transition-state theory, at kT/h over the highest in free energy of the top and the two sides, with no tunnelling, diffusion or count of equivalent paths. Where two fragments meet, a constant is per site, and is to be multiplied by both coverages. The adsorbate's atoms vibrate harmonically on a rigid slab, with imaginary modes and those under 50 cm⁻¹ raised to that, which understates the entropy of what is loosely bound.", "°C": [200, 300, 400], "forward": {"rev-vdW-DF2_zero_point_change_to_the_top_eV": -0.15, "rev-vdW-DF2_prefactor_over_the_top_at_300_°C_per_s": "9.2e+12", "log10_rate_constant_per_s": {"rev-vdW-DF2": [3.2, 5.0, 6.2], "r²SCAN+rVV10": [3.2, 4.9, 6.2], "optB88-vdW": [3.2, 4.9, 6.2], "RPBE": [2.9, 4.7, 5.9], "range": [0.3, 0.3, 0.3], "range_without_RPBE": [0.0, 0.1, 0.0]}}, "backward": {"rev-vdW-DF2_zero_point_change_to_the_top_eV": -0.04, "rev-vdW-DF2_prefactor_over_the_top_at_300_°C_per_s": "9.5e+12", "log10_rate_constant_per_s": {"rev-vdW-DF2": [-0.6, 1.8, 3.5], "r²SCAN+rVV10": [-1.8, 0.9, 2.7], "optB88-vdW": [-0.9, 1.6, 3.3], "RPBE": [-0.9, 1.5, 3.3], "range": [1.2, 0.9, 0.8], "range_without_RPBE": [1.2, 0.9, 0.8]}}}, "in_rev-vdW-DF2": {"apart": {"NH*": "N to 3 Ru", "H*": "H to 2 Ru", "N*": "N to 3 Ru"}, "along_the_path": {"before": {"eV_against_the_top_on_the_structures_mesh": -0.98, "parting_N1–H2_Å": 1.03, "bonded": "N to 3 Ru"}, "top": {"eV_against_the_top_on_the_structures_mesh": 0.0, "parting_N1–H2_Å": 1.45, "bonded": "N to 3 Ru; H to 1 Ru"}, "after": {"eV_against_the_top_on_the_structures_mesh": -0.97, "parting_N1–H2_Å": 3.15, "bonded": "N to 3 Ru; H to 3 Ru"}}, "at_the_top": {"bonds_to_the_slab_Å": {"N1–Ru(s)": [1.92, 1.92, 2.02], "H2–Ru(s)": [1.71]}, "bader_charge_e": -0.78, "bader_charges_e": {"N1": -0.86, "H2": 0.08}, "work_function_eV": {"clean": 4.87, "with_it": 4.93}, "d_band_centre_of_the_bonded_atoms_when_clean_eV": -1.39, "largest_move_of_a_slab_atom_Å": 0.17, "wavenumbers_cm-1": "1200i 398 433 519 523 1664", "structure_Å": "N1 0.00 0.00 0.70; H2 1.43 0.15 0.85; Ru(s) 1.28 0.14 -0.85; Ru(s) -1.12 1.35 -0.08; Ru(s) -0.81 -1.56 -0.08"}}, "run_times": ["a search for a fragment's poses with the learned potential PET-MAD (82 atoms): 79 s on 16 vCPUs (AMD EPYC).", "a search for a step's saddles with the learned potential PET-MAD (82 atoms): 342 s on 16 vCPUs (AMD EPYC).", "rev-vdW-DF2 search for a saddle and its ends in our DFT code, with the learned potential PET-MAD choosing the steps (82 atoms): 2,971 s on 16 vCPUs (Intel Xeon).", "rev-vdW-DF2 relaxation of a slab in our DFT code (80 atoms): 45 s on 16 vCPUs (AMD EPYC).", "rev-vdW-DF2 single point on a slab in our DFT code, with a search for lower electronic states, 3 runs (80 to 82 atoms): 29 to 633 s each on 16 vCPUs (AMD EPYC).", "r²SCAN+rVV10 single point on a slab in our DFT code, with a search for lower electronic states, 2 runs (80 to 82 atoms): 156 to 196 s each on 16 vCPUs (AMD EPYC).", "optB88-vdW single point on a slab in our DFT code, with a search for lower electronic states, 2 runs (80 to 82 atoms): 54 to 63 s each on 16 vCPUs (AMD EPYC).", "RPBE single point on a slab in our DFT code, with a search for lower electronic states, 2 runs (80 to 82 atoms): 37 to 58 s each on 16 vCPUs (AMD EPYC, Intel Xeon).", "searches for saddles and their ends with a learned potential, and not DFT (82 atoms): 14 s on one shared H100.", "rev-vdW-DF2 force constants of an adsorbate by finite differences in our DFT code (82 atoms): 184 s on 16 vCPUs (AMD EPYC)."]}